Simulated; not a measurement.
{"formula": "PdPb2", "space_group": "I4/mcm", "property": "formation and cohesive energy", "units": {"formation energy": "eV per atom", "cohesive energy": "eV per atom"}, "notes": ["The measured volume is a single paper's, mostly at room temperature, and other papers' can differ from it by 1 or 2%.", "These energies are for 0 K, without zero-point motion, and without spin–orbit coupling unless their method names it.", "The starting structure is a measured one from the Crystallography Open Database, with 6 atoms in the primitive cell.", "A method without structure_from relaxed the crystal itself. Its time sums all of its runs on this crystal, with any search of magnetic orders. A method with structure_from starts from that ground state, whose runs its time leaves out, and so does one with relaxed_again_from, which then relaxes the crystal by its own method. Runs on elements and free atoms, which many crystals share, are mostly left out too. Machines differ, so like runs' times can differ severalfold. K-points are counted before symmetry."], "calculated": {"the local density approximation": [{"method": "LDA", "program": "our DFT code", "notes": ["Its PAW files were made for PBE, and in tests two programs' LDA formation energies typically differed by 0.01 eV per atom, and by 0.02 in oxides."], "values": {"formation energy": -0.215}, "volume_above_measured_percent": -3.3, "vCPU_hours": 0.19, "longest_run": "Our DFT code, LDA single point with band energies (6 atoms, 7×7×7 k-mesh, bands at 150 k-points): 26 s on 4 vCPUs (Intel Xeon)"}], "GGAs": [{"method": "AM05", "program": "VASP 6.6.1", "values": {"formation energy": -0.2}, "volume_above_measured_percent": 0.0}, {"method": "BLYP", "program": "our DFT code", "notes": ["Its formation energy is from fcc Pd (space group Fm-3m, ferromagnetic in BLYP, unlike the real metal) and fcc Pb (space group Fm-3m)."], "values": {"formation energy": -0.18}, "volume_above_measured_percent": 15.3, "vCPU_hours": 0.22, "longest_run": "Our DFT code, BLYP relaxation (6 atoms, 576 k-points, 4 steps): 28 s on 4 vCPUs (Intel Xeon)"}, {"method": "PBE", "program": "our DFT code", "values": {"formation energy": -0.196}, "volume_above_measured_percent": 6.2, "vCPU_hours": 0.19, "longest_run": "Our DFT code, PBE relaxation (6 atoms, 9×9×9 k-mesh, 5 steps): 38 s on 4 vCPUs (Intel Xeon)"}, {"method": "PBEsol", "program": "our DFT code", "values": {"formation energy": -0.209}, "volume_above_measured_percent": -0.2, "vCPU_hours": 0.15, "longest_run": "Our DFT code, PBEsol single point with band energies (6 atoms, 7×7×7 k-mesh, bands at 150 k-points): 26 s on 4 vCPUs (Intel Xeon)"}, {"method": "revPBE", "program": "our DFT code", "values": {"formation energy": -0.19}, "volume_above_measured_percent": 8.9, "vCPU_hours": 0.16, "longest_run": "Our DFT code, revPBE relaxation (6 atoms, 256 k-points, 5 steps): 21 s on 4 vCPUs (Intel Xeon)", "notes_on_the_results": {"notes": ["Its formation energy is from fcc Pd (space group Fm-3m, ferromagnetic in revPBE, unlike the real metal) and fcc Pb (space group Fm-3m)."]}}, {"method": "RPBE", "program": "our DFT code", "notes": ["Its formation energy is from fcc Pd (space group Fm-3m, ferromagnetic in RPBE, unlike the real metal) and fcc Pb (space group Fm-3m)."], "values": {"formation energy": -0.191}, "volume_above_measured_percent": 10.1, "vCPU_hours": 0.25, "longest_run": "Our DFT code, RPBE relaxation (6 atoms, 576 k-points, 4 steps): 32 s on 4 vCPUs (Intel Xeon)"}], "GGAs with dispersion forces": [{"method": "BEEF-vdW", "program": "VASP 6.6.1", "values": {"formation energy": -0.187}, "volume_above_measured_percent": 10.4, "notes_on_the_results": {"notes": ["Its formation energy is from fcc Pd (space group Fm-3m, ferromagnetic in BEEF-vdW, unlike the real metal) and fcc Pb (space group Fm-3m)."]}}, {"method": "optB86b-vdW", "program": "VASP 6.6.1", "values": {"formation energy": -0.193}, "volume_above_measured_percent": 2.8, "notes_on_the_results": {"notes": ["Its formation energy is from fcc Pd (space group Fm-3m, ferromagnetic in optB86b-vdW, unlike the real metal) and fcc Pb (space group Fm-3m)."]}}, {"method": "optB88-vdW", "program": "VASP 6.6.1", "values": {"formation energy": -0.189}, "volume_above_measured_percent": 5.8, "notes_on_the_results": {"notes": ["Its formation energy is from fcc Pd (space group Fm-3m, ferromagnetic in optB88-vdW, unlike the real metal) and fcc Pb (space group Fm-3m)."]}}, {"method": "PBE+D3", "program": "our DFT code", "values": {"formation energy": -0.197}, "volume_above_measured_percent": 1.2, "vCPU_hours": 0.19, "longest_run": "Our DFT code, PBE+D3 relaxation (6 atoms, 9×9×9 k-mesh, 4 steps): 35 s on 4 vCPUs (Intel Xeon)"}, {"method": "rev-vdW-DF2", "program": "VASP 6.6.1", "values": {"formation energy": -0.19}, "volume_above_measured_percent": 3.5, "notes_on_the_results": {"notes": ["Its formation energy is from fcc Pd (space group Fm-3m, ferromagnetic in rev-vdW-DF2, unlike the real metal) and fcc Pb (space group Fm-3m)."]}}, {"method": "revPBE+D3", "program": "our DFT code", "values": {"formation energy": -0.184}, "volume_above_measured_percent": -0.6, "vCPU_hours": 0.25, "longest_run": "Our DFT code, revPBE+D3 relaxation (6 atoms, 9×9×9 k-mesh, 4 steps): 34 s on 4 vCPUs (Intel Xeon)"}, {"method": "rVV10", "program": "VASP 6.6.1", "values": {"formation energy": -0.176}, "volume_above_measured_percent": 9.1, "notes_on_the_results": {"notes": ["Its formation energy is from fcc Pd (space group Fm-3m, ferromagnetic in rVV10, unlike the real metal) and fcc Pb (space group Fm-3m)."]}}, {"method": "vdW-DF-cx", "program": "VASP 6.6.1", "values": {"formation energy": -0.198}, "volume_above_measured_percent": 0.6}, {"method": "vdW-DF2", "program": "VASP 6.6.1", "values": {"formation energy": -0.158}, "volume_above_measured_percent": 20.6, "notes_on_the_results": {"notes": ["Its formation energy is from fcc Pd (space group Fm-3m, ferromagnetic in vdW-DF2, unlike the real metal) and fcc Pb (space group Fm-3m)."]}}, {"method": "vdW-DF3-opt2", "program": "VASP 6.6.1", "values": {"formation energy": -0.191}, "volume_above_measured_percent": 3.0, "notes_on_the_results": {"notes": ["Its formation energy is from fcc Pd (space group Fm-3m, ferromagnetic in vdW-DF3-opt2, unlike the real metal) and fcc Pb (space group Fm-3m)."]}}], "meta-GGAs": [{"method": "LAK", "program": "VASP 6.6.1", "notes": ["Its formation energy is from fcc Pd (space group Fm-3m, ferromagnetic in LAK, unlike the real metal) and fcc Pb (space group Fm-3m)."], "values": {"formation energy": -0.15}, "volume_above_measured_percent": 15.6}, {"method": "MS2", "program": "VASP 6.6.1", "values": {"formation energy": -0.215}, "volume_above_measured_percent": -1.0, "notes_on_the_results": {"notes": ["Its formation energy is from fcc Pd (space group Fm-3m, ferromagnetic in MS2, unlike the real metal) and fcc Pb (space group Fm-3m)."]}}, {"method": "OFR2", "program": "VASP 6.6.1", "notes": ["In our tests this functional took one or more elements, which it isn't run on, to energies that seem too low by over 0.1 eV per atom. A compound could do the same."], "values": {"formation energy": -0.212}, "volume_above_measured_percent": 0.4, "notes_on_the_results": {"notes": ["Its formation energy is from fcc Pd (space group Fm-3m, ferromagnetic in OFR2, unlike the real metal) and fcc Pb (space group Fm-3m)."]}}, {"method": "revTPSS", "program": "VASP 6.6.1", "notes": ["In our tests this functional took one or more elements, which it isn't run on, to energies that seem too low by over 0.1 eV per atom. A compound could do the same."], "values": {"formation energy": -0.196}, "volume_above_measured_percent": -0.1, "notes_on_the_results": {"notes": ["Its formation energy is from fcc Pd (space group Fm-3m, ferromagnetic in revTPSS, unlike the real metal) and fcc Pb (space group Fm-3m)."]}}, {"method": "r²SCAN", "program": "our DFT code", "values": {"formation energy": -0.218, "cohesive energy": 3.46}, "volume_above_measured_percent": 3.0, "vCPU_hours": 0.23, "longest_run": "Our DFT code, r²SCAN single point with band energies (6 atoms, 7×7×7 k-mesh, bands at 150 k-points): 17 s on 4 vCPUs (AMD EPYC)", "notes_on_the_results": {"notes": ["Its formation energy is from fcc Pd (space group Fm-3m, ferromagnetic in r²SCAN, unlike the real metal; the moments lower it by about 10 meV per atom) and fcc Pb (space group Fm-3m)."]}}, {"method": "r²SCAN", "program": "VASP 6.6.1", "values": {"formation energy": -0.213, "cohesive energy": 3.45}, "volume_above_measured_percent": 3.1, "notes_on_the_results": {"notes": ["Its formation energy is from fcc Pd (space group Fm-3m, ferromagnetic in r²SCAN, unlike the real metal; the moments lower it by about 10 meV per atom) and fcc Pb (space group Fm-3m)."]}}, {"method": "r²SCAN+D3", "program": "our DFT code", "values": {"formation energy": -0.22}, "volume_above_measured_percent": 0.8, "vCPU_hours": 0.24, "longest_run": "Our DFT code, r²SCAN+D3 single point with band energies (6 atoms, 7×7×7 k-mesh, bands at 150 k-points): 29 s on 4 vCPUs (Intel Xeon)", "notes_on_the_results": {"notes": ["Its formation energy is from fcc Pd (space group Fm-3m, ferromagnetic in r²SCAN+D3, unlike the real metal; the moments lower it by about 10 meV per atom) and fcc Pb (space group Fm-3m)."]}}, {"method": "r²SCAN+D4", "program": "our DFT code", "values": {"formation energy": -0.222}, "volume_above_measured_percent": 1.7, "vCPU_hours": 0.23, "longest_run": "Our DFT code, r²SCAN+D4 single point (12 atoms, 108 k-points, spin-polarised, light settings): 26 s on 4 vCPUs (Intel Xeon)", "notes_on_the_results": {"notes": ["Its formation energy is from fcc Pd (space group Fm-3m, ferromagnetic in r²SCAN+D4, unlike the real metal; the moments lower it by about 10 meV per atom) and fcc Pb (space group Fm-3m)."]}}, {"method": "r²SCAN+rVV10", "program": "our DFT code", "values": {"formation energy": -0.225, "cohesive energy": 3.78}, "volume_above_measured_percent": 0.9, "vCPU_hours": 0.17, "longest_run": "Our DFT code, r²SCAN+rVV10 single point (12 atoms, 108 k-points, spin-polarised, light settings): 24 s on 4 vCPUs (Intel Xeon 6975P-C)", "notes_on_the_results": {"notes": ["Its formation energy is from fcc Pd (space group Fm-3m, ferromagnetic in r²SCAN+rVV10, unlike the real metal; the moments lower it by about 10 meV per atom) and fcc Pb (space group Fm-3m)."]}}, {"method": "SCAN", "program": "VASP 6.6.1", "notes": ["Its formation energy is from fcc Pd (space group Fm-3m, ferromagnetic in SCAN, unlike the real metal) and fcc Pb (space group Fm-3m)."], "values": {"formation energy": -0.184}, "volume_above_measured_percent": 1.7}, {"method": "r²SCAN+rVV10, corrected for spin–orbit coupling", "program": "our DFT code", "structure_from": "r²SCAN+rVV10", "spin_orbit_shift_from": {"formation energy": "r²SCAN+rVV10+SOC in our DFT code"}, "values": {"formation energy": -0.198}, "vCPU_hours": 0.032, "longest_run": "Our DFT code, r²SCAN+rVV10+SOC single point with density of states (6 atoms, 5×5×5 k-mesh, 10×10×10 k-mesh for the density of states): 29 s on 4 vCPUs (Intel Xeon 6975P-C)", "notes_on_the_results": {"notes": ["Its formation energy is from fcc Pd (space group Fm-3m, ferromagnetic in r²SCAN+rVV10, unlike the real metal; the moments lower it by about 10 meV per atom) and fcc Pb (space group Fm-3m)."]}}, {"method": "r²SCAN, corrected for spin–orbit coupling", "program": "our DFT code", "structure_from": "r²SCAN", "spin_orbit_shift_from": {"formation energy": "r²SCAN+SOC in our DFT code"}, "values": {"formation energy": -0.19}, "vCPU_hours": 0.058, "longest_run": "Our DFT code, r²SCAN+SOC single point with density of states (6 atoms, 5×5×5 k-mesh, 10×10×10 k-mesh for the density of states): 13 s on 16 vCPUs (AMD EPYC)", "notes_on_the_results": {"notes": ["Its formation energy is from fcc Pd (space group Fm-3m, ferromagnetic in r²SCAN, unlike the real metal; the moments lower it by about 10 meV per atom) and fcc Pb (space group Fm-3m)."]}}], "hybrid functionals": [{"method": "B3LYP", "program": "our DFT code", "values": {"formation energy": -0.268}, "volume_above_measured_percent": 10.1, "vCPU_hours": 2.6, "longest_run": "Our DFT code, B3LYP single point (6 atoms, 5×5×5 k-mesh, spin-polarised): 3.1 min on 16 vCPUs (AMD EPYC)", "notes_on_the_results": {"notes": ["Its formation energy is from fcc Pd (space group Fm-3m, ferromagnetic in the lowest state that our search found in B3LYP, unlike the real metal) and fcc Pb (space group Fm-3m)."]}}, {"method": "HSE06", "program": "our DFT code", "notes": ["Its formation energy is from fcc Pd (space group Fm-3m, ferromagnetic in the lowest state that our search found in HSE06, unlike the real metal; the moments lower it by about 50 meV per atom) and fcc Pb (space group Fm-3m)."], "values": {"formation energy": -0.291}, "volume_above_measured_percent": 2.3, "vCPU_hours": 1.2, "longest_run": "Our DFT code, HSE06 relaxation (6 atoms, 5×5×5 k-mesh, 4 steps): 66 s on 16 vCPUs (AMD EPYC)"}, {"method": "HSE06+D3", "program": "our DFT code", "values": {"formation energy": -0.317}, "volume_above_measured_percent": -4.2, "vCPU_hours": 1.3, "longest_run": "Our DFT code, HSE06+D3 relaxation (6 atoms, 5×5×5 k-mesh, 6 steps): 1.8 min on 16 vCPUs (AMD EPYC)", "notes_on_the_results": {"notes": ["Its formation energy is from fcc Pd (space group Fm-3m, ferromagnetic in the lowest state that our search found in HSE06+D3, unlike the real metal; the moments lower it by about 50 meV per atom) and fcc Pb (space group Fm-3m)."]}}, {"method": "HSEsol", "program": "our DFT code", "values": {"formation energy": -0.304}, "volume_above_measured_percent": -1.5, "vCPU_hours": 1.3, "longest_run": "Our DFT code, HSEsol relaxation (6 atoms, 5×5×5 k-mesh, 5 steps): 92 s on 16 vCPUs (AMD EPYC)", "notes_on_the_results": {"notes": ["Its formation energy is from fcc Pd (space group Fm-3m, ferromagnetic in the lowest state that our search found in HSEsol, unlike the real metal) and fcc Pb (space group Fm-3m)."]}}, {"method": "PBE0", "program": "our DFT code", "values": {"formation energy": -0.308}, "volume_above_measured_percent": 2.2, "vCPU_hours": 1.9, "longest_run": "Our DFT code, PBE0 relaxation (6 atoms, 5×5×5 k-mesh, 4 steps): 2.7 min on 16 vCPUs (Intel Xeon)", "notes_on_the_results": {"notes": ["Its formation energy is from fcc Pd (space group Fm-3m, ferromagnetic in the lowest state that our search found in PBE0, unlike the real metal) and fcc Pb (space group Fm-3m)."]}}, {"method": "r²SCAN0", "program": "our DFT code", "values": {"formation energy": -0.314}, "volume_above_measured_percent": 0.8, "vCPU_hours": 2.4, "longest_run": "Our DFT code, r²SCAN0 relaxation (6 atoms, 5×5×5 k-mesh, 5 steps): 3.0 min on 16 vCPUs (AMD EPYC)", "notes_on_the_results": {"notes": ["Its formation energy is from fcc Pd (space group Fm-3m, ferromagnetic in the lowest state that our search found in r²SCAN0, unlike the real metal) and fcc Pb (space group Fm-3m)."]}}, {"method": "r²SCANh", "program": "our DFT code", "values": {"formation energy": -0.255}, "volume_above_measured_percent": 2.0, "vCPU_hours": 4.4, "longest_run": "Our DFT code, r²SCANh relaxation (6 atoms, 5×5×5 k-mesh, spin-polarised, 5 steps): 5.7 min on 16 vCPUs (AMD EPYC)", "notes_on_the_results": {"notes": ["Its formation energy is from fcc Pd (space group Fm-3m, ferromagnetic in the lowest state that our search found in r²SCANh, unlike the real metal) and fcc Pb (space group Fm-3m)."]}}, {"method": "HSE06, corrected for spin–orbit coupling", "program": "our DFT code", "structure_from": "HSE06", "spin_orbit_shift_from": {"formation energy": "r²SCAN+SOC in our DFT code"}, "notes": ["Its formation energy is from fcc Pd (space group Fm-3m, ferromagnetic in the lowest state that our search found in HSE06, unlike the real metal; the moments lower it by about 50 meV per atom) and fcc Pb (space group Fm-3m)."], "values": {"formation energy": -0.263}, "vCPU_hours": 0.071, "longest_run": "Our DFT code, r²SCAN+SOC single point with density of states (6 atoms, 5×5×5 k-mesh, 10×10×10 k-mesh for the density of states): 16 s on 16 vCPUs (Intel Xeon)"}]}}